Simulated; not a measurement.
{"formula": "SrPd2S4", "space_group": "P2_1/m", "property": "electronic permittivity and Born charges", "method": {"name": "HSE06 perturbation theory, with the ions held, on the structure from r²SCAN", "program": "dft", "known_error": "In our tests of HSE06 on 19 crystals without moments, the electronic permittivity was typically 2% from the measured one, and at worst 35% too low."}, "notes": ["The indices and the reflectance, at normal incidence, hold well below the gap and above the vibrations, and the polarisability is by Clausius and Mossotti's relation. A single permittivity is a mean over directions, and the single index and the reflectance follow from the mean electronic permittivity. The principal indices are listed lowest first, and the birefringence is their spread.", "Tensors have x along a and y in the plane of a and b, and a Born tensor is that of the atom at its site's listed position, with a row for each direction of the field. An element's sites are numbered in the structure's order.", "The structure's stability wasn't tested in HSE06."], "caution": "Some of these results are doubtful; see the notes after them.", "structure": {"cell": {"a": 6.554, "b": 6.784, "c": 7.04, "beta": 108.08}, "sites": [["Sr", "2e", 0.3024, 0.25, 0.5035], ["Pd", "2a", 0, 0, 0], ["Pd", "2e", 0.522, 0.25, 0.0105], ["S", "2e", 0.0361, 0.25, 0.7827], ["S", "2e", 0.8091, 0.25, 0.4994], ["S", "4f", 0.3701, 0.0083, 0.1585]], "relaxed_in": "r²SCAN", "starting_structure": "a calculated one from the Open Quantum Materials Database"}, "values": {"electronic_permittivity": 7.84, "refractive_index": 2.8, "principal_refractive_indices": [2.614, 2.886, 2.889], "birefringence": 0.275, "reflectance_below_the_gap": 0.224, "electronic_polarisability_Å3_per_formula_unit": 24.7, "electronic_permittivity_tensor": [[8.25, 0, 0.34], [0, 8.35, 0], [0.34, 0, 6.91]], "born_charges_e": [{"site": "Sr", "mean": 2.89, "tensor": [[2.72, 0, -0.25], [0, 2.53, 0], [-0.19, 0, 3.42]]}, {"site": "Pd1", "mean": 0.01, "tensor": [[0.44, -0.08, 0.03], [0.08, -0.15, -0.44], [0.14, -0.7, -0.24]]}, {"site": "Pd2", "mean": 0.73, "tensor": [[0.33, 0, -0.52], [0, 1.96, 0], [-0.57, 0, -0.1]]}, {"site": "S1", "mean": 0.11, "tensor": [[0.81, 0, 0.92], [0, -0.63, 0], [1.41, 0, 0.16]]}, {"site": "S2", "mean": -1.62, "tensor": [[-1.83, 0, -0.04], [0, -1.46, 0], [-0.35, 0, -1.58]]}, {"site": "S3", "mean": -1.06, "tensor": [[-1.23, 0.37, -0.07], [0.41, -1.12, -0.49], [-0.23, -0.23, -0.83]]}]}, "ground_state": {"method": "r²SCAN", "program": "dft", "energy_above_hull_meV_per_atom": 38, "magnetic_order": "none"}, "notes_on_the_results": {"notes": ["Where the gap without exact exchange is narrow or closed, as it is here, HSE06's electronic permittivity can be far off.", "The remaining notes are on the crystal's structure and ground state.", "At its size, the gap in r²SCAN is typically 20 to 40% too narrow, by our tests, and can be under half the real one."]}, "run_times": {"this_property": ["HSE06 single point (14 atoms, 30 k-points): 15 s on 16 vCPUs (AMD EPYC).", "HSE06 DFPT permittivity and Born charges with their ground state (14 atoms, 30 k-points, further k-points of its own for the field's response): 4.0 min on 32 vCPUs (Intel Xeon).", "Together these used 2.2 vCPU-hours."]}}